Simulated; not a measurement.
{"formula": "MgB2C2", "space_group": "Pnnm", "property": "electronic permittivity and Born charges", "method": {"name": "HSE06 perturbation theory, with the ions held, on the structure from r²SCAN", "program": "dft", "known_error": "In our tests of HSE06 on 19 crystals without moments, the electronic permittivity was typically 2% from the measured one, and at worst 35% too low."}, "notes": ["The indices and the reflectance, at normal incidence, hold well below the gap and above the vibrations, and the polarisability is by Clausius and Mossotti's relation. A single permittivity is a mean over directions, and the single index and the reflectance follow from the mean electronic permittivity. The principal indices are listed lowest first, and the birefringence is their spread.", "Tensors have x along a and y in the plane of a and b, and a Born tensor is that of the atom at its site's listed position, with a row for each direction of the field.", "The structure's stability wasn't tested in HSE06.", "The remaining notes are on the crystal's structure and ground state.", "The gap in r²SCAN is typically 20 to 30% too narrow, by our tests."], "values": {"electronic_permittivity": 7.31, "refractive_index": 2.7, "principal_refractive_indices": [2.349, 2.794, 2.933], "birefringence": 0.584, "reflectance_below_the_gap": 0.212, "electronic_polarisability_Å3_per_formula_unit": 7.44, "electronic_permittivity_tensor": [[8.6, 0, 0], [0, 5.52, 0], [0, 0, 7.81]], "born_charges_e": [{"site": "Mg", "mean": 2.01, "tensor": [[1.64, -0.55, 0], [0.16, 2.63, 0], [0, 0, 1.75]]}, {"site": "B", "mean": 1.55, "tensor": [[2.3, 0.02, 0], [0.31, 0.29, 0], [0, 0, 2.06]]}, {"site": "C", "mean": -2.55, "tensor": [[-3.12, 0.55, 0], [0.14, -1.61, 0], [0, 0, -2.94]]}]}, "structure": {"cell": {"a": 4.616, "b": 7.204, "c": 2.766}, "sites": [["Mg", "2a", 0, 0, 0], ["B", "4g", 0.3819, 0.23, 0], ["C", "4g", 0.2869, 0.7205, 0]], "relaxed_in": "r²SCAN", "starting_structure": "a calculated one from the Materials Project"}, "ground_state": {"method": "r²SCAN", "program": "dft", "energy_above_hull_meV_per_atom": 0, "magnetic_order": "none"}, "run_times": {"this_property": ["HSE06 single point (10 atoms, 48 k-points): 8 s on 16 vCPUs (AMD EPYC).", "HSE06 DFPT permittivity and Born charges with their ground state (10 atoms, 48 k-points, 192-point k-mesh for the field's response in a reduced basis, 672-point k-mesh for the sum of the electric susceptibility, 30-point k-mesh for the exact exchange in that response): 8.8 min on 16 vCPUs (AMD EPYC).", "Together these used 2.4 vCPU-hours."]}}